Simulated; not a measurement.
{"formula": "Cd2B2O5", "space_group": "P-1", "property": "point defect", "of": {"defect": "Cd vacancy", "site": ["Cd", "2i", 0.2257, 0.3473, 0.0924]}, "method": {"name": "r²SCAN supercell at one k-point, searched from several starting structures in PBEsol, corrected for its size, and set against HSE06's band edges", "program": "VASP 6.6.1, with our DFT code for the band edges and the permittivity, and pydefect 0.10.1 for the correction", "known_error": "This sort of defect wasn't checked systematically, but donors' levels deeper than 0.1 eV were 0.4 eV from measured ones on average, and anion vacancies' 0.6 eV, and localised holes were up to 0.8 eV too deep; formation energies were 0.5 eV off for Schottky and Frenkel pairs, nearly all in halides, and a like calculation of neutral oxygen vacancies was 0.8 eV off."}, "notes": ["At a charge of 0 or above, the vacancy's holes can bond the anions around it in many ways. So further starting structures brought those anions together, or moved one towards the empty site. The most promising new structures, if any, were also relaxed in r²SCAN, and count where it finds them clearly lower. A still lower one isn't ruled out.", "The remaining notes are on the crystal's structure and ground state.", "The gap in r²SCAN is typically 20 to 30% too narrow, by our tests."], "caution": "Some of these results are doubtful; see the notes after them.", "structure": {"cell": {"a": 3.45, "b": 6.372, "c": 9.965, "alpha": 105.72, "beta": 90.78, "gamma": 91.82}, "sites": [["Cd", "2i", 0.2257, 0.3473, 0.0924], ["Cd", "2i", 0.2495, 0.7764, 0.6255], ["B", "2i", 0.3227, 0.8745, 0.1813], ["B", "2i", 0.3284, 0.3274, 0.656], ["O", "2i", 0.2007, 0.0802, 0.1981], ["O", "2i", 0.2569, 0.2922, 0.5177], ["O", "2i", 0.2713, 0.705, 0.0645], ["O", "2i", 0.2737, 0.524, 0.7495], ["O", "2i", 0.4767, 0.1527, 0.6999]], "relaxed_in": "r²SCAN", "starting_structure": "a measured one from the Crystallography Open Database"}, "values": {"host_band_gap_eV": 4.36, "stable_charges": [2, 0, -1, -2], "further_charges_may_be_stable": true, "transition_levels": [{"charges": "+2/0", "above_valence_band_eV": 0.26, "below_conduction_band_eV": 4.09}, {"charges": "0/-1", "above_valence_band_eV": null, "below_conduction_band_eV": null}, {"charges": "-1/-2", "above_valence_band_eV": 1.96, "below_conduction_band_eV": 2.39, "kind": "hole localised at the defect"}], "formation_energy_with_fermi_level_at_valence_band_top_eV": {"+2": 4.12, "0": 4.65, "-1": 5.28, "-2": 7.25}, "formation_energy_with_fermi_level_in_mid_gap_eV": 2.89, "growth_for_these_energies": {"favours_the_defect": "most", "chemical_potentials_from_elements_at_0_K_eV": {"Cd": -1.58}, "in_equilibrium_with": ["O₂ gas at 1000 K and 1 bar", "solid CdB₄O₇ from the Materials Project"]}, "opposite_growth": {"chemical_potentials_from_elements_at_0_K_eV": {"Cd": 0.0}, "in_equilibrium_with": ["elemental Cd"], "adds_to_formation_energy_eV": 1.59}, "unpaired_electrons": {"+2": 0, "0": 0, "-1": 1, "-2": 0}, "capture_of_a_carrier": {"charge_before": -1, "captures": "electron", "zero_phonon_line_eV": 2.39, "relaxation_energy_eV": 1.21, "mean_phonon_energy_meV": 82, "huang_rhys_factor": 14.8, "classical_barrier_to_nonradiative_capture_eV": 0.29, "emission_peak_if_radiative_eV": 1.18, "emission_width_at_300_K_eV": 0.77}}, "ground_state": {"method": "r²SCAN", "program": "our DFT code", "energy_above_hull_meV_per_atom": 0, "magnetic_order": "none"}, "notes_on_the_results": {"notes": ["Charges from +2 to −2 were calculated, in a supercell of 90 atoms whose images lie 9.5 Å apart. There, at one mean-value k-point, away from Γ, VASP relaxed 43 defect structures with PBEsol, and then, with r²SCAN, the best at each charge that the defect held. A relaxation stops, often at its first step in the second functional, once it is predicted to gain under 4 meV more in the first or 8 meV in the second, and that gain is counted. One that runs out of steps may have up to 50 meV left. The size correction (after Kumagai and Oba) uses a static permittivity of 7.3 to 11.0 by axis. Of two sites it is on the one that is lowest at a charge of −2, by 0.04 eV in PBEsol. Its other charges were started only there, and on another site its levels may differ.", "Aligned by the mean electrostatic potential, HSE06's valence-band top lies 0.82 eV below r²SCAN's, and its conduction-band bottom 0.38 eV above r²SCAN's, whose gap is 3.16 eV with the supercell's settings. Unless it is said below, a deep level stays put while those edges move, so its depth changes by that edge's shift.", "The level (+2/0) is where those two charges cross, but the charge +1 may be stable between them, since no state was found that holds its electron, but with a calculated band mass of 0.44 free-electron masses that would be bound too tightly for a hydrogen-like model. The charge of 0 may not be stable at all, since the state at a charge of +1 may lie lower. The level (0/−1) isn't settled, since if the localised hole comes out too deep, it comes out too near the valence band. The crossing (0/−2) doesn't depend on that, and lies 1.30 eV above the valence-band top. At the level (−1/−2) the hole is localised on a pair of O that were 2.37 Å apart. Its energy is taken from the orbital that it empties, in the distorted cell with that orbital filled, since r²SCAN would spread it out, and moves with the valence-band top from r²SCAN to HSE06.", "At a charge of −2, its 6 nearest O (at first 2.23 to 2.37 Å away) move by 0.1 to 0.3 Å outwards. At a charge of 0, its 6 nearest O (at first 2.23 to 2.37 Å away) move by up to 0.3 Å outwards and 0.3 Å inwards, and two O have formed a bond of 1.49 Å. At a charge of +2, one O atom nearby moves 2.1 Å, into the empty site, and then has 2 O at 1.42 to 1.50 Å, while 3 other O atoms move 1.1 to 1.6 Å towards the site. At a charge of −1 the defect has the localised hole. It is shared by two O, which close from 2.37 to 2.22 Å and hold 53% and 36% of its orbital.", "At a charge of −1 the defect can capture an electron from the conduction-band bottom, which frees 2.39 eV. The atoms then move, by 3.4 amu^½ Å in mass-weighted distance, and give 1.21 eV to phonons, so the emission peaks at 1.18 eV. Of that relaxation, 0.35 eV is the correction for the cell's size, mostly for the ions' polarisation beyond it. The motion and its forces are only those within the cell. By the forces that set off that motion, the phonons' mean energy is 82 meV, and so the Huang–Rhys factor is 15. That makes the band 0.74 eV wide at half its height in the cold, and 0.77 eV at 300 K. The two states' parabolas cross 0.29 eV up, which is the classical barrier to capture without light. Any error in HSE06's gap passes into these energies. Stiff modes rule the phonons' mean energy, so the Huang–Rhys factor is a lower bound. In our tests in GaN, this method's emission peaks were 0.15 to 0.9 eV too low.", "These further numbers aren't settled. A state at a charge of +1 isn't counted, since this method can't put a further, loosely held hole on the same footing as the trapped first one. If it is counted, then by r²SCAN's own states, at +2, +1, 0, −1 and −2, without the trapped one, the metastable (+2/+1) lies 0.51 eV above the valence-band top. A carrier in a wide orbital is counted from its band edge there, and moves with it from r²SCAN to HSE06. The energy of so spread a hole depends on the cell. At its one k-point, the perfect crystal's highest filled level lies 0.03 eV below the valence-band top.", "By this method a hole also traps itself in the perfect crystal, by 0.81 eV, so no more than the rest of its depth binds it to the defect.", "These numbers aren't settled, and are only for information. Counted from the valence-band top, the runs put the level (0/−1) at 0.64 eV.", "O₂ is taken as no richer than at 1000 K and 1 bar, and all else is at 0 K. With the Fermi level less than 0.73 eV below the conduction-band bottom its energy is below zero, so it would form until it had pushed the Fermi level back.", "The level (+2/0) lies inside r²SCAN's own valence band, and would leave the gap if it moved with that edge to HSE06's. By this method, the last hole at a charge of +2 is bound hardly more deeply, if at all, than one that traps itself in the perfect crystal, which gains 0.81 eV with its self-interaction avoided. So it may belong or pass to the host, and that charge may not be stable. Only the nearest neighbours are listed, so longer bonds may be left out. HSE06 often makes so wide a gap too narrow, by a few tenths of an eV or, in the widest, by over 2 eV, so levels may lie further from one edge or both than is given, and one just inside the true gap may be missed. The edges' error also passes into the formation energies of charged states, and of those with a shallow or localised carrier."]}, "run_times": {"this_property": ["Our DFT code, r²SCAN single point (18 atoms, 48 k-points): 14 s on 4 vCPUs (Intel Xeon 6975P-C).", "Our DFT code, HSE06 single point with band energies (18 atoms, 30 k-points, bands at 1 k-point): 91 s on 16 vCPUs (Intel Xeon).", "Our DFT code, r²SCAN single point with band energies (18 atoms, 96 k-points, bands at 4 k-points): 32 s on 4 vCPUs (Intel Xeon 6975P-C).", "Our DFT code, r²SCAN DFPT Γ-point phonons, permittivity and Born charges with their ground state (18 atoms, 48 k-points, further k-points of its own for the field's response): 6 s on one H100 GPU.", "pydefect, finite-size charge corrections, 38 runs: 1 to 7 s each on 4 vCPUs, summing to 93 s.", "Its runs, timed or not, include those on the perfect crystal, and any on an element, but not those behind its hull of competing phases."]}}